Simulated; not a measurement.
{"formula": "Rb3Mg2CdCl9", "space_group": "P-3m1", "property": "relaxed structure and formation energy", "method": {"name": "r²SCAN+rVV10", "program": "dft"}, "notes": ["A learned potential took the relaxation's first steps, and DFT finished it. No distortion of lower symmetry was looked for, except any that an order of spins or orbitals brings, so the crystal may be unstable against one.", "The hull is built from a list of measured and predicted phases of these elements, in the same method. Most of those were relaxed by a learned potential and then loosely by DFT, which in a few left the potential's cell as it was.", "A label such as Rb1 counts that element's sites, in the structure's order.", "The formation energy is relative to bcc Rb, hcp Mg, hcp Cd and Cl₂ molecules.", "Our list of phases has no other structure of this formula, so none was compared.", "The gap of a halide in r²SCAN+rVV10 is typically 25 to 35% too narrow, by our tests."], "values": {"formation_energy_eV_per_atom": -2.137, "energy_above_hull_meV_per_atom": 10, "cohesive_energy_eV_per_atom": 3.42, "band_gap_eV": 4.07, "gap_is_direct": false, "least_direct_gap_eV": 4.24, "density_g_per_cm3": 3.18, "volume_Å3_per_atom": 25.6, "magnetic_order": "none", "dimensions_of_bonding": 3, "is_polar": false, "nearest_neighbours_Å": {"Mg–Cl": 2.48, "Cd–Cl": 2.59, "Rb–Cl": 3.55}, "neighbours": {"Rb1": "12 Cl (6 at 3.55 and 6 at 3.56 Å) [RbCl₁₂ cuboctahedron]", "Rb2": "12 Cl (6 at 3.56, 3 at 3.57 and 3 at 3.58 Å) [RbCl₁₂ cuboctahedron]", "Mg": "6 Cl (3 at 2.48 and 3 at 2.49 Å) [MgCl₆ octahedron]", "Cd": "6 Cl at 2.59 Å [CdCl₆ octahedron]", "Cl1": "2 Mg at 2.49 Å (180° apart) and 4 Rb (2 at 3.56 and 2 at 3.58 Å)", "Cl2": "1 Mg at 2.48 Å, 1 Cd at 2.59 Å and 4 Rb (1 at 3.55, 2 at 3.56 and 1 at 3.57 Å)"}, "lowest_mixture_of_other_formulas": [{"formula": "RbMgCl3", "space_group": "P6_3/mmc", "share_of_atoms": 0.667, "formation_energy_eV_per_atom": -2.307, "structure_is_from": "the Materials Project"}, {"formula": "RbCdCl3", "space_group": "Pnma", "share_of_atoms": 0.333, "formation_energy_eV_per_atom": -1.829, "structure_is_from": "the Materials Project"}], "energy_above_that_mixture_meV_per_atom": 10}, "structure": {"cell": {"a": 7.125, "c": 8.733}, "sites": [["Rb", "1a", 0, 0, 0], ["Rb", "2d", "1/3", "2/3", 0.335], ["Mg", "2d", "1/3", "2/3", 0.84], ["Cd", "1b", 0, 0, 0.5], ["Cl", "3e", 0.5, 0, 0], ["Cl", "6i", 0.1706, 0.8294, 0.6728]], "relaxed_in": "r²SCAN+rVV10", "before_relaxation": {"source": "a calculated one from the Alexandria database", "space_group": "P-3m1", "cell": {"a": 7.258, "c": 8.904}, "sites": [["Rb", "1a", 0, 0, 0], ["Rb", "2d", "1/3", "2/3", 0.3344], ["Mg", "2d", "1/3", "2/3", 0.84], ["Cd", "1b", 0, 0, 0.5], ["Cl", "3e", 0.5, 0, 0], ["Cl", "6i", 0.1707, 0.8293, 0.6734]]}}, "notes_on_the_results": {"notes": ["Through its 6 Cl, Mg shares corners with 3 Mg (Mg–Cl–Mg 180°) and 3 Cd. Through its 6 Cl, Cd shares corners with 6 Mg. That count leaves out Rb.", "No moments survive from a start with parallel spins.", "The band gap is indirect, from A to Γ. The least direct gap lies at Γ."], "on_the_method": {"known_error": "On compounds with a large volume per atom in our tests, it missed measured formation enthalpies by 0.06 eV per atom and volumes by 1.7% on average. Its competing phases and elements may have used any of our builds. Put on one zero, their energies agreed within 0.13 meV per atom in nine of ten, but about one magnetic run in fifty ended in another state."}}, "run_times": {"relaxation_and_ground_state": ["The learned potential PET-MAD, first guess at the structure, which DFT may not use (15 atoms): 12 s on 4 vCPUs (Intel Xeon).", "r²SCAN+rVV10 single point, 2 runs (15 atoms): 12 s (135 k-points) and 13 s (36 k-points, spin-polarised) on 4 vCPUs (Intel Xeon).", "r²SCAN+rVV10 relaxation (15 atoms, 36 k-points, 5 steps): 7 s on 16 vCPUs (Intel Xeon).", "r²SCAN+rVV10 single point with band energies (15 atoms, 36 k-points, bands at 25 k-points): 5 s on 16 vCPUs (Intel Xeon).", "r²SCAN+rVV10 single point with band energies (15 atoms, 36 k-points, bands at 6 k-points): 11 s on 4 vCPUs (Intel Xeon).", "Together these used 6.4 vCPU-minutes."]}}